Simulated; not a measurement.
{"formula": "Ca2Ni3IrP4", "space_group": "P-4m2", "property": "altermagnetism and spin splitting", "method": {"name": "r²SCAN", "program": "dft", "known_error": "Its classing of a given order agreed with a second analysis for all 137 antiferromagnets in our tests, so it is as sure as the calculated order and structure."}, "notes": ["The values leave out spin–orbit coupling.", "The remaining notes are on the crystal's structure and ground state.", "r²SCAN can give a metal moments that are too large, or that the real one lacks, and can choose the wrong order."], "caution": "The crystal's structure or ground state is in some doubt; see the notes after the results.", "structure": {"cell": {"a": 3.959, "c": 9.374}, "sites": [["Ca", "2g", 0, 0.5, 0.2608], ["Ni", "1a", 0, 0, 0], ["Ni", "2g", 0, 0.5, 0.6162], ["Ir", "1b", 0.5, 0.5, 0], ["P", "1c", 0.5, 0.5, 0.5], ["P", "1d", 0, 0, 0.5], ["P", "2g", 0, 0.5, 0.8584]], "relaxed_in": "r²SCAN", "starting_structure": "a calculated one from the Alexandria database"}, "values": {"is_altermagnet": false, "largest_spin_moment_within_a_sphere_μB": 0.49}, "ground_state": {"method": "r²SCAN", "program": "dft", "energy_above_hull_meV_per_atom": 73, "magnetic_order": "antiferromagnetic", "kind_of_order_is_decided_in_this_method": false}, "notes_on_the_results": {"notes": ["In the calculated order, spins are opposed in all of the Ni1–Ni1 pairs at 3.96 Å and in none at 5.60 Å. An element's sites are numbered as they come in the structure. The real crystal's pattern can be another.", "It isn't an altermagnet, since a translation takes one spin's atoms to the other's, which makes the two spins' bands the same at every k-point. None of the orders that were searched is one.", "The remaining notes are on the crystal's structure and ground state.", "The magnetic order is undecided, since the lowest states are too close to rank with confidence."]}}